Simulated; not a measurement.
{"step": "CHOH* → HCO* + H*", "face": "Pt(111)", "about": "Part of a network of reactions for the thermal atomic layer deposition of Pt on itself. The slab was cut from the crystal at rev-vdW-DF2's lattice (a = 3.954 Å), and is 6.8 Å thick, with its lowest 50% of atoms held. In rev-vdW-DF2's tests of this slab with Cl, CO and an adatom, a finer k-mesh than the energies' moved an energy of adsorption by up to 0.02 eV (1.5%), a wider cell (where the site was the same) by 0.03 eV (1.7%), and more held layers by 0.04 eV (2.7%), where the percentages are of those energies' mean size.", "method": "Plane-wave PAW DFT in our DFT code. rev-vdW-DF2 made the structures and vibrations, from starts that learned potentials proposed, and r²SCAN+rVV10, optB88-vdW and RPBE are single points on those structures. optB88-vdW is close kin to rev-vdW-DF2, so their agreement shows little, and RPBE has no dispersion, so it binds large fragments too weakly. A star marks what is adsorbed. Each fragment is alone in its cell on a clean face, where a film that grows is crowded and rough. Energies are electronic, with no zero-point energy unless they say so. The slab is Pt76, with its lowest 38 atoms held, in a cell of 1.29 nm² by 22.5 Å, with a dipole correction. Its k-mesh is 2×2 shifted for structures and 3×3 shifted for energies, which are extrapolated from a Gaussian smearing of 0.2 eV. Each energy had a search for lower electronic states. rev-vdW-DF2's also tested for a magnet, and the other methods have spin only where it found one. Wavenumbers are with the slab held still, so by the reduced mass the stretch of a bond to one of its atoms is too low, by up to about half where that atom is much the lighter. Reactants and products are each at their lowest found, and apart, from runs that aren't among those timed here. Atoms count as bonded within 1.22 times the sum of their covalent radii plus 0.1 Å, and hollows of different stacking aren't told apart.", "search": "The learned potential PET-MAD began 18 scans and 40 guesses with the bonds half made, and refined the lowest, which it also tried at 24 other places. Another learned potential climbed from 32 copies of the lowest tops. DFT tried 1 of the lowest paths, and a lower one may exist. Moves between sites and conformers are taken to be faster than the step. One calculator jumped between all these structures, which is the likely cause of any warning on its trajectory's energy.", "known_errors": ["Against 15 barriers of small molecules on Ru, Rh, Ir and NiAl, derived from measurements (three are those of functionals that match molecular beams, one of them RPBE), the mean absolute error was 0.41 eV (46% of the mean size) in rev-vdW-DF2, 0.50 (55%) in r²SCAN+rVV10, 0.35 (39%) in optB88-vdW and 0.16 (18%) in RPBE. On average rev-vdW-DF2 put the 7 from the gas 0.56 eV (77%) too low, the 5 splittings on the surface 0.29 eV (31%) too low and the 3 recombinations 0.28 eV (22%) too high. In rev-vdW-DF2, 29 differences between them of over 0.2 eV (0.87 on average) were 58% off, and 86% had the right sign. So rev-vdW-DF2 missed our pass mark (0.2 eV and 25%, with differences under 50% off and 85% right in sign). RPBE met it. Trends between faces are barely tested. No measured case had a halogen, a precursor or a large ligand, or was on Mo or a silicide.", "A random 162 steps were searched again on PET-MAD alone, about three times as hard and from another seed. In rev-vdW-DF2 its top was over 0.1 eV lower (about 14% of a typical barrier) in 24, and that much higher in 11. Only 10 of the lower ones were converged saddles that lead to the products, and those were at most 0.5 eV lower.", "As a test of the program alone, VASP made r²SCAN+rVV10 single points on the same structures for 1099 steps of smaller fragments without spin. Its barriers differed from our DFT code's by a mean 0.004 eV (0.6% of their mean size), and by at most 0.03."], "outcome": "The top is a saddle that was converged on DFT's forces, with a negative curvature along its mode. DFT relaxations from its two sides gave the structures before and after it. Those could stop at 0.05 eV/Å, so either may be a shelf and no true minimum.", "top_above_the_reactants_eV": {"rev-vdW-DF2": 0.29, "r²SCAN+rVV10": 0.32, "optB88-vdW": 0.28, "RPBE": 0.27, "range": "0.05 eV, 17% of their mean size (0.04 eV without RPBE)"}, "reaction_energy_eV": {"rev-vdW-DF2": -0.07, "r²SCAN+rVV10": -0.11, "optB88-vdW": -0.08, "RPBE": -0.15, "range": "0.08 eV, 78% of their mean size (0.04 eV without RPBE)", "signs": "agree"}, "rates": {"about": "By transition-state theory, at kT/h over the highest in free energy of the top and the two sides, with no tunnelling, diffusion or count of equivalent paths. Where two fragments meet, a constant is per site, and is to be multiplied by both coverages. The adsorbate's atoms vibrate harmonically on a rigid slab, with imaginary modes and those under 50 cm⁻¹ raised to that, which understates the entropy of what is loosely bound.", "°C": [200, 300, 400], "forward": {"rev-vdW-DF2_zero_point_change_to_the_top_eV": -0.17, "rev-vdW-DF2_prefactor_over_the_top_at_300_°C_per_s": "1.3e+13", "log10_rate_constant_per_s": {"rev-vdW-DF2": [11.8, 12.0, 12.3], "r²SCAN+rVV10": [11.4, 11.8, 12.0], "optB88-vdW": [11.8, 12.1, 12.3], "RPBE": [11.9, 12.2, 12.4], "range": [0.5, 0.4, 0.4], "range_without_RPBE": [0.4, 0.3, 0.3]}}, "backward": {"rev-vdW-DF2_zero_point_change_to_the_top_eV": 0.01, "rev-vdW-DF2_prefactor_over_the_top_at_300_°C_per_s": "8.1e+11", "log10_rate_constant_per_s": {"rev-vdW-DF2": [8.0, 8.7, 9.1], "r²SCAN+rVV10": [7.2, 8.0, 8.6], "optB88-vdW": [8.0, 8.6, 9.1], "RPBE": [7.2, 8.1, 8.6], "range": [0.8, 0.7, 0.5], "range_without_RPBE": [0.8, 0.7, 0.5]}}}, "in_rev-vdW-DF2": {"apart": {"CHOH*": "C to 2 Pt", "HCO*": "C to 1 Pt", "H*": "H to 3 Pt"}, "along_the_path": {"before": {"eV_against_the_top_on_the_structures_mesh": -0.19, "parting_O3–H4_Å": 1.01, "bonded": "C to 1 Pt"}, "top": {"eV_against_the_top_on_the_structures_mesh": 0.0, "parting_O3–H4_Å": 1.35, "bonded": "C to 1 Pt; H to 1 Pt"}, "after": {"eV_against_the_top_on_the_structures_mesh": -0.29, "parting_O3–H4_Å": 2.54, "bonded": "C to 1 Pt; H to 1 Pt"}}, "at_the_top": {"bonds_to_the_slab_Å": {"C1–Pt(s)": [1.94], "H4–Pt(s)": [1.72]}, "own_bonds_Å": {"C1–H2": 1.11, "C1–O3": 1.24}, "bader_charge_e": 0.21, "bader_charges_e": {"C1": 0.8, "H2": 0.11, "O3": -1.01, "H4": 0.32}, "work_function_eV": {"clean": 5.95, "with_it": 5.69}, "d_band_centre_of_the_bonded_atoms_when_clean_eV": -2.18, "largest_move_of_a_slab_atom_Å": 0.2, "wavenumbers_cm-1": "897i 81 194 197 459 627 732 859 1113 1253 1549 2916", "structure_Å": "C1 0.00 0.00 2.12; H2 0.11 -0.89 2.77; O3 -0.14 1.09 2.70; H4 -0.24 2.01 1.72; Pt(s) 0.05 -0.25 0.20; Pt(s) -0.28 2.58 0.09"}}, "run_times": ["a search for a fragment's poses with the learned potential PET-MAD (80 atoms): 166 s on 16 vCPUs (AMD EPYC).", "a search for a step's saddles with the learned potential PET-MAD (80 atoms): 733 s on 16 vCPUs (AMD EPYC).", "rev-vdW-DF2 search for a saddle and its ends in our DFT code, with the learned potential PET-MAD choosing the steps (80 atoms): 425 s on 16 vCPUs (AMD EPYC).", "rev-vdW-DF2 relaxation of a slab in our DFT code (76 atoms): 85 s on 16 vCPUs (Intel Xeon).", "rev-vdW-DF2 single point on a slab in our DFT code, with a search for lower electronic states, 3 runs (76 to 80 atoms): 46 to 613 s each on 16 vCPUs (AMD EPYC, Intel Xeon).", "r²SCAN+rVV10 single point on a slab in our DFT code, with a search for lower electronic states, 2 runs (76 to 80 atoms): 208 to 328 s each on 16 vCPUs (AMD EPYC).", "optB88-vdW single point on a slab in our DFT code, with a search for lower electronic states, 2 runs (76 to 80 atoms): 66 to 71 s each on 16 vCPUs (AMD EPYC).", "RPBE single point on a slab in our DFT code, with a search for lower electronic states, 2 runs (76 to 80 atoms): 78 to 99 s each on 16 vCPUs (AMD EPYC, Intel Xeon).", "searches for saddles and their ends with a learned potential, and not DFT (80 atoms): 10 s on one shared H100.", "rev-vdW-DF2 force constants of an adsorbate by finite differences in our DFT code (80 atoms): 1,571 s on 16 vCPUs (Intel Xeon)."]}